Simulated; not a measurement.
{"formula": "HfZrNi2", "space_group": "Amm2", "property": "electric field gradients and quadrupole couplings", "method": {"name": "r²SCAN", "program": "our DFT code", "known_error": "In our tests on 74 crystals, 83 quadrupole couplings of various elements lay typically 10% from the measured ones, and within 25% four times in five, though small ones can be far off."}, "notes": ["The gradients are for atoms at rest. Vzz is the tensor's principal value of largest size. A coupling is the size of eQVzz/h, for the isotope's tabulated quadrupole moment Q (Stone, IAEA, INDC(NDS)-0833, 2021). A site's number counts its element's sites in the structure's order.", "Spin–orbit coupling is left out, which can move the gradients at and beside Hf. In our tests it moved some heavy elements' by next to nothing, and Bi's in Bi₂Se₃ by over half."], "caution": "Some of these results are doubtful; see the notes after them.", "structure": {"cell": {"a": 4.043, "b": 3.24, "c": 9.928}, "sites": [["Hf", "2a", 0, 0, 0], ["Zr", "2b", 0.5, 0, 0.2776], ["Ni", "2a", 0, 0, 0.7213], ["Ni", "2b", 0.5, 0, 0.5544]], "relaxed_in": "r²SCAN", "starting_structure": "a calculated one from the Alexandria database"}, "values": {"sites": {"Hf": {"Vzz_1e21_V_per_m2": -3.82, "asymmetry": 0.56, "Vzz_axis": "along c (towards a neighbouring Ni)", "isotope": "177Hf", "quadrupole_coupling_size_MHz": 312, "highest_NQR_line_MHz": 64.6}, "Zr": {"Vzz_1e21_V_per_m2": 2.75, "asymmetry": 0.9, "isotope": "91Zr", "quadrupole_coupling_size_MHz": 11.7, "highest_NQR_line_MHz": 3.15}, "Ni1": {"Vzz_1e21_V_per_m2": 5.16, "asymmetry": 0.61, "isotope": "61Ni", "quadrupole_coupling_size_MHz": 20.2, "highest_NQR_line_MHz": 10.7}, "Ni2": {"Vzz_1e21_V_per_m2": 4.86, "asymmetry": 0.47, "isotope": "61Ni", "quadrupole_coupling_size_MHz": 19.0, "highest_NQR_line_MHz": 9.86}}}, "ground_state": {"method": "r²SCAN", "program": "our DFT code", "energy_above_hull_meV_per_atom": 1, "magnetic_order": "none"}, "notes_on_the_results": {"notes": ["The gradient at Ni1 and Ni2 is less sure than the known error says. In our repeats of gradients over 0.3 × 10²¹ V/m² that passed our other checks, our DFT code's and VASP's sizes differed by over a quarter at 17 of 48 sites of Ni and 12 of 44 of Ir, against 4% of all others.", "At Zr, Ni1 and Ni2, a coarser mesh of k-points may change the gradient by up to a quarter, or by 0.04 × 10²¹ V/m² where it is small.", "Where the asymmetry is near 1, Vzz's sign and axis say little."]}, "run_times": {"this_property": ["Our DFT code, r²SCAN single point with electric field gradients, 2 runs (4 atoms): 30 s (6,048 k-points) and 68 s (15,360 k-points) on 16 vCPUs (AMD EPYC)."]}}